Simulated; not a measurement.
{"formula": "BaSe", "space_group": "Fm-3m", "property": "the elastic constants, and the bulk, shear and Young's moduli, in a hybrid", "method": {"name": "small strains in a hybrid, starting from the crystal as relaxed in r²SCANh", "program": "dft", "run_in": "r²SCANh", "as_run": ["The DFT code strained the relaxed crystal in r²SCANh. Its stresses are corrected for a coarse k-mesh by runs of r²SCAN."], "in_general": "The crystal is strained slightly along each independent direction, in the hybrid that relaxed it and its own magnetic order. Each cell's atoms are relaxed on a coarse k-mesh, and r²SCAN's change of stress on a fine one corrects for that, except in a magnetic or correlated insulator, or where a strain nearly closes r²SCAN's gap. The moduli are Hill's means at 0 K. The DFT code relaxes the crystal and each strained cell's atoms, and gives the stresses. Our own scripts combine them and fit the constants."}, "notes": ["The DFT code strained the relaxed crystal in r²SCANh. Its stresses are corrected for a coarse k-mesh by runs of r²SCAN."], "values": {"bulk_modulus_in_GPa": 39, "shear_modulus_in_GPa": 23, "Young's_modulus_in_GPa": 58}, "structure": {"cell": {"a": 6.644}, "sites": [["Ba", "4a", 0, 0, 0], ["Se", "4b", 0.5, 0.5, 0.5]], "relaxed_in": "r²SCANh", "starting_structure": "a measured one from the Crystallography Open Database"}, "notes_on_the_results": {"notes": ["Elastic constants in GPa (atoms relaxed under strains of about 1%): C₁₁ = 88.9, C₁₂ = 14.2, C₄₄ = 16.7.", "A polycrystal, by Hill's mean: bulk modulus 39.1 GPa, shear modulus 23.2 GPa, Young's modulus 58.1 GPa, Poisson's ratio 0.25.", "Held at the hybrid's lattice and not its own, and with its atoms relaxed, r²SCAN gives a bulk modulus of 39.0 GPa and a shear modulus of 23.0 GPa."]}, "run_times": {"this_calculation": ["r²SCAN relaxation in a fixed cell for the elastic constants, 3 runs (2 atoms, 6×6×6 k-mesh, 1 step): 5 to 7 s each on 4 vCPUs (AMD EPYC), summing to 18 s.", "r²SCANh relaxation in a fixed cell for the elastic constants, 2 runs (2 atoms, 4×4×4 k-mesh, 1 step): 7 to 8 s each on 16 vCPUs (AMD EPYC).", "r²SCAN single point for the elastic constants, 4 runs (2 atoms): from 3 s (4×4×4 k-mesh) to 4 s (6×6×6 k-mesh) on 4 vCPUs (AMD EPYC), summing to 14 s.", "Together these used 6.1 vCPU-minutes."]}}